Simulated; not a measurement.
{"formula": "Fe3Al2Si3O12", "space_group": "Cc", "property": "relaxed structure and formation energy", "method": {"name": "r²SCAN+U (U = 2.5 eV on Fe)", "program": "dft", "known_error": "On oxides and halides with a U in our tests, it missed measured formation enthalpies by 0.03 eV per atom and volumes by 1% on average. Its competing phases and elements may have used one too. Put on one zero, their energies agreed within 0.13 meV per atom in nine of ten, but about one magnetic run in fifty ended in another state."}, "notes": ["A learned potential took the relaxation's first steps, and DFT finished it. No distortion of lower symmetry was looked for, except any that an order of spins or orbitals brings, so the crystal may be unstable against one.", "The hull is built from a list of measured and predicted phases of these elements, in the same method. Most of those were relaxed by a learned potential and then loosely by DFT, which in a few left the potential's cell as it was.", "The energies of the metals with a U, and of O₂, F₂ and Cl₂, each have a shift that is fitted to measured formation enthalpies.", "A label such as Fe1 counts that element's sites, in the structure's order.", "The measured crystal that matches it was made under high pressure, and may be only metastable at normal pressure.", "Our list of phases has no other structure of this formula, so none was compared.", "In our tests on oxides, the gap in r²SCAN with a U missed measured ones by 0.5 eV on average, and was about as often too wide as too narrow.", "r²SCAN+U can choose the wrong magnetic order, or give one to a crystal that really has none.", "With a U, an order of the d orbitals can distort a crystal far more than it really does."], "caution": "Some of these results are doubtful; see the notes after them.", "structure": {"cell": {"a": 16.314, "b": 11.537, "c": 11.535, "beta": 134.99}, "sites": [["Fe", "4a", 0, 0.0018, 0], ["Fe", "4a", 0.0002, 0.4979, 0.2502], ["Fe", "4a", 0.123, 0.2524, 0.2493], ["Fe", "4a", 0.2464, 0.375, 0.6198], ["Fe", "4a", 0.2509, 0.1249, 0.125], ["Fe", "4a", 0.3731, 0.2479, 0.9995], ["Al", "4a", 0.2479, 0.0009, 0.373], ["Al", "4a", 0.2488, 0.4985, 0.8726], ["Al", "4a", 0.4965, 0.2512, 0.8723], ["Al", "4a", 0.499, 0.2497, 0.3744], ["Si", "4a", 0.123, 0.2495, 0.7472], ["Si", "4a", 0.2474, 0.125, 0.6235], ["Si", "4a", 0.2483, 0.375, 0.1239], ["Si", "4a", 0.373, 0.2504, 0.4973], ["Si", "4a", 0.4971, 0.0003, 0.9971], ["Si", "4a", 0.4969, 0.4997, 0.2469], ["O", "4a", 0.0324, 0.1994, 0.5598], ["O", "4a", 0.0327, 0.2982, 0.7548], ["O", "4a", 0.0447, 0.4024, 0.453], ["O", "4a", 0.0464, 0.0972, 0.8874], ["O", "4a", 0.0947, 0.0486, 0.2544], ["O", "4a", 0.0952, 0.4531, 0.1863], ["O", "4a", 0.1502, 0.2163, 0.4777], ["O", "4a", 0.1505, 0.2855, 0.076], ["O", "4a", 0.1983, 0.0338, 0.6712], ["O", "4a", 0.2003, 0.4657, 0.9779], ["O", "4a", 0.2125, 0.3471, 0.7864], ["O", "4a", 0.2144, 0.1526, 0.8874], ["O", "4a", 0.2813, 0.3477, 0.4532], ["O", "4a", 0.2829, 0.1527, 0.3581], ["O", "4a", 0.296, 0.0347, 0.5741], ["O", "4a", 0.2984, 0.4656, 0.2707], ["O", "4a", 0.3449, 0.2151, 0.7704], ["O", "4a", 0.3453, 0.2831, 0.173], ["O", "4a", 0.4001, 0.0489, 0.9914], ["O", "4a", 0.4002, 0.4488, 0.0601], ["O", "4a", 0.4467, 0.4026, 0.7862], ["O", "4a", 0.4489, 0.0975, 0.3583], ["O", "4a", 0.4637, 0.2025, 0.686], ["O", "4a", 0.4643, 0.2995, 0.4918]], "relaxed_in": "r²SCAN+U (U = 2.5 eV on Fe)", "before_relaxation": {"source": "a measured one from the Crystallography Open Database", "space_group": "Ia-3d", "cell": {"a": 11.525}, "sites": [["Fe", "24c", 0.125, 0, 0.25], ["Al", "16a", 0, 0, 0], ["Si", "24d", 0.375, 0, 0.25], ["O", "96h", 0.034, 0.049, 0.6528]]}}, "values": {"formation_energy_eV_per_atom": -2.712, "energy_above_hull_meV_per_atom": 0, "band_gap_eV": 3.19, "gap_is_direct": true, "least_direct_gap_eV": 3.19, "density_g_per_cm3": 4.31, "volume_Å3_per_atom": 9.6, "magnetic_order": "ferrimagnetic", "kind_of_order_is_decided_in_this_method": false, "net_moment_μB_per_formula_unit": 0.0, "dimensions_of_bonding": 3, "is_polar": false, "nearest_neighbours_Å": {"Si–O": 1.63, "Al–O": 1.88, "Fe–O": 2.19}, "neighbours": {"Fe1, Fe2, Fe3, Fe4, Fe5 and Fe6": "8 O at 2.19 to 2.41 Å", "Al1, Al2, Al3 and Al4": "6 O at 1.88 to 1.90 Å [AlO₆ octahedron]", "Si1, Si2, Si3, Si4, Si5 and Si6": "4 O at 1.63 to 1.64 Å [SiO₄ tetrahedron, angles 100 to 115°]", "O1, O2, O3, O4, O5, O6, O7, O8, O9, O10, O11, O12, O13, O14, O15, O16, O17, O18, O19, O20, O21, O22, O23 and O24": "1 Si at 1.63 to 1.64 Å, 1 Al at 1.88 to 1.90 Å (Si–O–Al 132 to 133°) and 2 Fe at 2.19 to 2.41 Å"}, "shortest_distances_of_other_pairs_Å": {"Fe–Si": 2.88, "Fe–Al": 3.2, "Al–Si": 3.21, "Fe–Fe": 3.47, "Si–Si": 3.51}, "lowest_mixture_of_other_formulas": [{"formula": "Fe2SiO4", "space_group": "Pnma", "share_of_atoms": 0.525, "formation_energy_eV_per_atom": -2.203, "structure_is_from": "the Materials Project"}, {"formula": "Al2SiO5", "space_group": "P-1", "share_of_atoms": 0.4, "formation_energy_eV_per_atom": -3.299, "structure_is_from": "the Materials Project"}, {"formula": "SiO2", "space_group": "P3_221", "share_of_atoms": 0.075, "formation_energy_eV_per_atom": -3.12, "structure_is_from": "the Materials Project"}], "energy_above_that_mixture_meV_per_atom": -2}, "measured": ["Measured at 293 K, in space group Ia-3d: a = 11.525 Å (Physics and Chemistry of Minerals 19, 121, 1992; COD 9006109). That crystal was made under high pressure. The relaxed volume is 0.3% larger. The relaxed crystal is less symmetric than the measured one: its atoms are displaced by up to 0.04 Å.", "The measured bulk modulus is 175.1 GPa, at room temperature, by ultrasonic measurement, on a polycrystal (quoted by Jiang et al., Journal of Geophysical Research, 2004).", "The measured isotropic shear modulus is 92.1 GPa, at room temperature, by ultrasonic measurement, on a polycrystal (quoted by Jiang et al., Journal of Geophysical Research, 2004).", "The measured heat capacity is 17.16 J/(K·mol of atoms), at 298 K (assessed by Robie and Hemingway, U.S. Geological Survey Bulletin 2131, 1995).", "The measured standard entropy is 17.13 J/(K·mol of atoms), at 298 K (assessed by Robie and Hemingway, U.S. Geological Survey Bulletin 2131, 1995).", "The measured refractive index is 1.83, for visible light, on a synthetic sample (quoted by Fleischer et al., U.S. Geological Survey Bulletin 1627, 1984).", "Measured on Fe3Al2(SiO4)3 (garnet, Ia-3d): density 4.2 g/cm³ (given as specific gravity).", "Measured on Fe3Al2(SiO4)3 (almandite (garnet), Ia-3d): density 4.25 g/cm³.", "Measured on Fe3Al2Si3O12 (garnet, Ia-3d): density 4.318 g/cm³ (298 K).", "Measured on Fe3Al2Si3O12 (almandine, Ia-3d): formation enthalpy -5260.6 kJ/mol (298 K).", "Measured on Fe3Al2Si3O12 (almandine, Ia-3d): formation enthalpy -5265.5 kJ/mol (298 K, assessed for consistency with phase equilibria).", "Measured on Fe3Al2Si3O12 (almandine, Ia-3d): formation enthalpy -5267 kJ/mol, or -2.7296 eV/atom (298 K).", "Measured on Al2Fe3Si3O12 (Ia-3d): volume 9.54 Å³/atom (100 K, diffraction).", "Measured on Al2Fe3Si3O12 (Ia-3d): volume 9.57 Å³/atom (293 K, diffraction)."], "notes_on_the_results": {"notes": ["The crystal's structure is within 0.1 Å of space group Ia-3d.", "The crystal's relaxation began in space group Ia-3d with 80 atoms in the primitive cell, and didn't keep that symmetry.", "Through its 8 O, each Fe shares edges with 4 Fe, 4 Al and 2 Si, and corners with 4 Si. Through its 6 O, each Al shares edges with 6 Fe, and corners with 6 Si. Through its 4 O, each Si shares edges with 2 Fe, and corners with 4 Fe and 4 Al.", "The formation energy is relative to Fe's fitted energy, fcc Al, diamond Si and O₂'s fitted energy.", "The relaxed crystal is itself among the listed phases, one from the Materials Project, and the Materials Project or the COD lists a sample in its space group.", "The magnetic order is undecided, since the lowest states are too close to rank with confidence. Its opposed Fe moments are equal, as in an antiferromagnet, and it counts as ferrimagnetic only because no symmetry relates their sites.", "Occupations of the d shells' natural orbitals, out of 1 for each spin, with U = 2.5 eV on Fe: Fe2, majority 1.00 × 5 and minority 0.99, 0.08, 0.07, 0.04 × 2; Fe1, majority 1.00 × 5 and minority 0.99, 0.08, 0.07, 0.05, 0.04; Fe3, majority 1.00 × 5 and minority 0.99, 0.08, 0.07, 0.05, 0.04; Fe6, majority 1.00 × 5 and minority 0.99, 0.08, 0.07, 0.05, 0.04. Other sites are left out.", "The electrons with a U may settle in several states, and this is the lowest that a search found in this cell. The orbitals with a U have less symmetry than the starting structure, and the atoms were free to follow.", "The band gap is direct, at the zone-boundary point k = (0.5, 0.5, −0.5). Both edges of the gap belong to the spin of the positive moments. The valence bands are as high at the zone-boundary point k = (1, 0, 0), to within 0.01 eV. The conduction bands are as low at Γ, to within 0.01 eV. Here k is in the reciprocal axes of the conventional cell."]}, "run_times": {"relaxation_and_ground_state": ["The learned potential PET-OMat, first guess at the structure, which DFT may not use (80 atoms): 12 s on 4 vCPUs (Intel Xeon).", "r²SCAN+U single point, 69 runs: from 30 s (80 atoms, 3×3×3 k-mesh, spin-polarised) to 8.2 min (80 atoms, 60 k-points, spin-polarised) on 16 vCPUs, summing to 80 min.", "r²SCAN+U search for the lowest filling of the orbitals, 3 runs (80 atoms, spin-polarised, light settings): from 55 s (4 k-points) to 47 min (2×2×2 k-mesh) on 16 vCPUs, summing to 51 min.", "r²SCAN+U relaxation, 7 runs (80 atoms, spin-polarised): from 2.8 min (3×3×3 k-mesh, 6 steps) to 31 min (60 k-points, 3 steps) on 16 vCPUs, summing to 61 min.", "r²SCAN+U single point with band energies, 2 runs (80 atoms, 60 k-points, spin-polarised): 4.3 min (bands at 46 k-points) and 12 min (bands at 56 k-points) on 16 vCPUs.", "Together these used 56 vCPU-hours."]}}